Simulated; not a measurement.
{"formula": "Ca2Pt6ZnB", "space_group": "R-3m", "property": "Bader charges", "method": {"name": "r²SCAN, with Bader's analysis of the density", "program": "our DFT code", "known_error": "In our tests on over 100 crystals, our DFT code's and VASP's mean charges of an element differed by 0.01 e in the median, and by about 0.3 e at most, in perchlorates, where our DFT code's match a calculation with all the electrons."}, "notes": ["A Bader charge is not an oxidation state: in a salt it's usually smaller, and in an alloy it also counts how the atoms share the space.", "Our own script averages the atoms' charges, and gives any maximum of the density on a bond between two like atoms of a non-metal or metalloid to those atoms.", "Electrons between the atoms, as in an electride, count as an atom's unless the density has a maximum there.", "The values leave out spin–orbit coupling."], "structure": {"cell": {"a": 5.551, "c": 19.884}, "sites": [["Ca", "6c", 0, 0, 0.2923], ["Pt", "18h", 0.1613, 0.8387, 0.102], ["Zn", "3a", 0, 0, 0], ["B", "3b", 0, 0, 0.5]], "relaxed_in": "r²SCAN", "starting_structure": "a calculated one from the Alexandria database"}, "values": {"mean_charges_e": {"Ca": 1.45, "Pt": -0.62, "Zn": 0.41, "B": 0.41}, "mean_basin_volumes_Å3": {"Ca": 13.1, "Pt": 22.2, "Zn": 12.6, "B": 5.2}}, "ground_state": {"method": "r²SCAN", "program": "our DFT code", "energy_above_hull_meV_per_atom": 87, "magnetic_order": "none"}, "run_times": {"this_property": ["Our DFT code, r²SCAN single point with Bader charges (10 atoms, 675 k-points): 50 s on 4 vCPUs (Intel Xeon)."]}}